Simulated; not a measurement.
{"formula": "LiTl2PaS4", "space_group": "P2/m", "property": "refractive index and optical absorption", "method": {"name": "r²SCAN+rVV10 by independent particles, moved to HSE06's gap, without excitons, local fields, phonons or spin–orbit coupling", "program": "dft", "known_error": "In our tests on 54 crystals with direct gaps over 1.2 eV, it missed the refractive index measured below the gap by 3% on average, while Abbe numbers were about a quarter too high, and absorption near the edge was often only half the measured."}, "notes": ["If p, d or f levels of Tl and Pa form a band edge, spin–orbit coupling mixes them, which can brighten a weak or forbidden transition, though not one that parity forbids. r²SCAN+rVV10 misplaces the f levels of Pa, so the transitions from or to them are unreliable.", "The onsets share the error of HSE06's gap. In our three tests on gaps that end in an empty f level, HSE06 without spin–orbit coupling lay 0 to 1.1 eV above the measured optical gap.", "Coordinates of k are in the reciprocal axes of the conventional cell.", "The remaining notes are on the crystal's structure and ground state.", "Few compounds of Pa have been made, so a missing competing phase is likelier than usual.", "Without spin–orbit coupling, a narrow gap in r²SCAN+rVV10 of a compound of Sb, Te, Hg or Tl can be too wide as well as too narrow.", "With spin–orbit coupling a gap in r²SCAN+rVV10 is usually too narrow, so it needn't be nearer the real one than the gap without."], "caution": "Some of these results are doubtful; see the notes after them.", "values": {"refractive_index_at_long_wavelengths": 2.66, "electronic_permittivity": 7.08, "refractive_index_at_589_nm": 2.89, "refractive_index_at_589_nm_by_polarisation": {"at 32° from a": 2.73, "along b": 2.83, "at 15° from c": 3.1}, "birefringence_at_long_wavelengths": 0.29, "birefringence_at_589_nm": 0.371, "abbe_number": null, "onset_of_direct_absorption_at_1_per_μm_eV": 2.63, "onset_above_band_gap_eV": 0.87, "onset_of_direct_absorption_at_10_per_μm_eV": 3.08, "direct_absorption_at_589_nm_per_μm": 0, "efficiency_of_an_ideal_solar_cell_0.5_μm_thick_by_direct_absorption_percent": 6.5}, "structure": {"cell": {"a": 6.518, "b": 4.062, "c": 7.757, "beta": 106.9}, "sites": [["Li", "1a", 0, 0, 0], ["Tl", "1f", 0, 0.5, 0.5], ["Tl", "1g", 0.5, 0, 0.5], ["Pa", "1e", 0.5, 0.5, 0], ["S", "2m", 0.2691, 0, 0.8059], ["S", "2n", 0.2505, 0.5, 0.1986]], "relaxed_in": "r²SCAN+rVV10", "starting_structure": "a calculated one from the Alexandria database"}, "ground_state": {"method": "r²SCAN+rVV10", "program": "dft", "energy_above_hull_meV_per_atom": 0, "magnetic_order": "none"}, "notes_on_the_results": {"notes": ["Every transition is moved up by 0.85 eV, which makes the least direct gap 2.39 eV, as in HSE06. The band gap in HSE06 is 1.76 eV, and without phonons nothing is absorbed between the two.", "The transition across r²SCAN+rVV10's least direct gap, at the zone-boundary point k = (0, 0, 0.5), is forbidden or nearly so: its Kane energy 2|p|²/m is under 0.01 eV. The first transition at that point whose mean Kane energy is 1 eV or more lies 2.28 eV higher.", "The polarisations' onsets lie close together: their spread, from where one reaches 1 per μm to where all do, is 0.07 eV.", "Up to 9 eV, the mean ε₂, smoothed by 0.1 eV, has peaks of 9.2 at 4.1 eV and 11 at 5.5 eV.", "The mean index rises by 0.2613 from 656 to 486 nm, for an Abbe number of 7.3, which doesn't count, since the crystal absorbs at or near those wavelengths.", "Sunlight (AM1.5G) offers 20.8 mA/cm² above the band gap of 1.76 eV, of which a film 500 nm thick on a mirror, with no reflection at its front, absorbs 5.0 by direct transitions. With only the radiative loss of a perfect absorber with that gap, a film's efficiency would be 6.5%. With so indirect a gap a real film also absorbs with a phonon's help, as silicon does, and could be far more efficient.", "Spin–orbit coupling, which is left out, narrows the least direct gap by 0.29 eV, and may move the onsets by as much. The absorption at 589 nm could then be much stronger."]}, "run_times": {"this_property": ["HSE06 single point with band energies (8 atoms, 80 k-points, bands at 8 k-points): 1.8 min on 16 vCPUs (AMD EPYC).", "r²SCAN+rVV10 single point with independent-particle optics (8 atoms, 96 k-points, 48-point k-mesh for the optics, 82 bands, k·p interpolation between the k-points): 1.8 min on 4 vCPUs (Intel Xeon).", "r²SCAN+rVV10 single point with independent-particle optics (8 atoms, 96 k-points, 1 k-point for the optics, 27 empty bands): 18 s on 4 vCPUs (AMD EPYC).", "Together these used 36 vCPU-minutes."]}}